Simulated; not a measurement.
{"material": "amorphous Hf₄₉Al₂₉Zr₂₂ oxynitride with 45% N", "family": "amorphous high-κ oxides", "design": {"base": "Hf", "second": "Zr", "second_percent": 22, "third": "Al", "third_percent": 29, "fourth": null, "fourth_percent": 0, "nitrogen": 45}, "nominal_atomic_percent": {"Al": 11.53, "Hf": 19.49, "N": 27.1, "O": 33.12, "Zr": 8.75}, "method": "One cell of this glass, which learned potentials quenched from the melt and DFT then relaxed. One cell's values scatter about the glass's. Springs kept the hot anions from pairing. So fast a quench leaves more disorder than a real glass has, and the composition may really crystallise or unmix. VASP then calculated the cells in r²SCAN+rVV10 at one k-point, without spin. A cell counts as relaxed if no force is over 0.15 eV/Å. A learned potential proposes how the ions follow a strain or a field, and directions in which it slides are pinned. That can leave one cell's modulus a fifth too high. The moduli are Voigt's averages, an upper bound. Neighbours are counted within 1.32 times the cation's usual distance to its three nearest anions, and their means are over the cations. The mean bond length averages each kind of bond's median. The formation energy is from the elements' crystals and molecules, whose runs had their own cutoff and k-meshes, with no correction. The electrons' responses are plain r²SCAN's. The spectrum is of independent electrons on a finer mesh, with the empty bands raised by HSE06's shift. Tauc's line is fitted where α is 30,000 to 200,000 per cm, and no gap is given where it ends well below the cells' lowest transitions. The index is at 633 nm, from ε∞ in a finite field, with that spectrum's dispersion.", "check_against_measurements": {"summary": "Against measurements on dense films and bulk glasses of oxides and oxynitrides, this method's mean error, and its root-mean-square error in a change, were: density 1% low and 5% (45 cases); Young's modulus 18% low and 21% (29 cases); index 1% high and 3% (34 cases); dielectric constant κ 3% low and 37% (76 cases); Tauc gap 13% low and 23% (31 cases, and 1 with no value). Over amorphous materials of all sorts, they were 1% high and 2% for 50 bond lengths, and 1% high and 13% for 53 coordination numbers. No formation energy or thermal conductivity was compared.", "properties": {"density": {"bar": "met", "least_change_taken_as_resolved": "12%"}, "Young's modulus": {"bar": "missed, with an error in a change of 21% (23% among films), against a bar of 11% and 64% for predicting no change", "least_change_taken_as_resolved": "26%"}, "refractive index": {"bar": "missed, with an error in a change of 4.1% among films, against a bar of 3.5% and 19% for predicting no change", "least_change_taken_as_resolved": "7%"}, "dielectric constant κ": {"bar": "missed, with an error in a change of 37% (45% among films), against a bar of 15% and 90% for predicting no change", "least_change_taken_as_resolved": "57%"}, "Tauc gap": {"bar": "missed, with an error in a change of 23%, against a bar of 9% and 39% for predicting no change", "least_change_taken_as_resolved": "26%"}, "mean bond length": {"bar": "missed, with an error in a change of 2.7% among films, against a bar of 2% and 22% for predicting no change", "least_change_taken_as_resolved": "4%"}, "mean coordination number": {"bar": "missed, with an error in a change of 13% (15% among films), against a bar of 10% and 69% for predicting no change", "least_change_taken_as_resolved": "17%"}}}, "atoms_in_the_cell": {"Al": 12, "Hf": 20, "N": 28, "O": 34, "Zr": 9}, "density_g_per_cm3": 7.344, "youngs_modulus_gpa": 167.747, "mean_coordination": 5.341, "mean_bond_length_angstrom": 2.069, "formation_energy_ev_per_atom": -2.605, "static_dielectric_constant": 20.213, "refractive_index": 2.352, "tauc_gap_ev": 3.368, "bulk_modulus_gpa": 135.873, "shear_modulus_gpa": 64.805, "electronic_dielectric_constant": 5.227, "hse06_gap_between_levels_at_gamma_ev": 3.345, "failures": [], "structure_from_the_learned_potential": {"cubic_cell_side_angstrom": 10.858, "positions_angstrom": {"Al": [[3.388, 1.186, 4.615], [10.476, 4.044, 6.205], [1.952, 2.954, 10.141], [0.118, 9.693, 7.52], [9.162, 10.663, 9.593], [10.019, 2.461, 8.907], [8.295, 8.896, 7.116], [10.346, 7.981, 5.179], [4.641, 7.041, 1.042], [7.901, 9.914, 1.217], [10.387, 5.371, 3.278], [3.551, 0.994, 0.167]], "Hf": [[2.99, 9.569, 2.534], [0.586, 1.251, 5.002], [1.838, 5.873, 0.642], [7.767, 4.468, 8.588], [4.711, 6.036, 6.614], [10.023, 4.319, 0.531], [5.972, 2.904, 5.798], [2.867, 9.133, 6.38], [5.853, 10.586, 6.987], [9.895, 7.631, 10.008], [5.153, 5.195, 3.396], [2.384, 1.11, 7.779], [2.589, 3.697, 5.797], [7.06, 2.055, 10.707], [6.66, 7.632, 9.391], [4.432, 4.823, 9.605], [0.191, 1.011, 1.388], [7.707, 6.667, 1.582], [8.464, 10.751, 3.921], [2.632, 3.378, 2.313]], "N": [[6.793, 4.287, 4.127], [9.515, 9.177, 8.532], [2.084, 2.37, 3.986], [0.915, 2.629, 6.38], [3.506, 5.318, 4.853], [6.973, 1.612, 4.483], [0.923, 4.607, 9.964], [8.926, 5.127, 2.079], [6.572, 4.765, 6.817], [8.811, 3.302, 10.098], [4.379, 7.953, 2.644], [6.681, 1.632, 7.233], [2.055, 1.898, 0.908], [4.01, 2.236, 6.03], [5.766, 6.773, 5.036], [1.144, 4.908, 2.482], [8.305, 6.329, 9.473], [9.558, 4.659, 4.734], [6.851, 10.173, 2.712], [8.797, 8.338, 0.824], [6.7, 9.045, 7.998], [7.426, 2.312, 1.723], [4.088, 0.193, 3.283], [9.255, 3.466, 7.427], [3.416, 4.587, 7.855], [1.725, 10.036, 8.313], [3.389, 6.857, 10.44], [9.554, 1.613, 4.347]], "O": [[9.42, 10.591, 1.986], [3.326, 1.815, 9.434], [3.457, 5.631, 2.1], [3.206, 4.078, 0.152], [9.017, 1.062, 8.434], [10.338, 0.737, 10.492], [4.016, 10.596, 7.675], [2.276, 0.173, 5.679], [1.762, 7.787, 1.835], [10.435, 0.146, 6.465], [10.708, 6.472, 0.635], [5.22, 1.33, 0.568], [0.695, 8.501, 6.337], [0.91, 5.264, 6.507], [0.915, 2.116, 8.916], [4.587, 3.216, 2.926], [6.074, 7.977, 0.369], [5.876, 5.729, 1.484], [0.424, 9.125, 0.096], [7.891, 10.197, 5.888], [0.115, 7.016, 3.792], [5.44, 6.33, 8.644], [8.882, 7.523, 6.107], [4.879, 9.469, 5.551], [3.191, 10.097, 0.43], [7.567, 7.393, 3.366], [7.685, 0.008, 10.584], [10.249, 2.767, 1.809], [1.057, 10.349, 2.572], [2.497, 8.546, 4.42], [9.85, 9.233, 4.05], [0.891, 7.402, 9.091], [6.14, 3.726, 9.709], [3.195, 7.333, 7.244]], "Zr": [[5.804, 8.596, 3.898], [7.635, 5.782, 5.281], [8.421, 3.167, 3.345], [10.645, 8.667, 2.103], [1.709, 5.783, 8.223], [8.616, 1.496, 6.504], [2.358, 6.644, 3.588], [5.835, 1.296, 2.697], [2.149, 8.846, 9.984]]}}, "structure_relaxed_by_dft": {"cubic_cell_side_angstrom": 10.851, "positions_angstrom": {"Al": [[3.386, 1.189, 4.616], [10.467, 4.035, 6.217], [1.954, 2.956, 10.109], [0.114, 9.699, 7.519], [9.129, 10.651, 9.587], [9.995, 2.393, 8.944], [8.277, 8.875, 7.1], [10.355, 7.97, 5.178], [4.646, 7.046, 1.044], [7.873, 9.884, 1.223], [10.39, 5.363, 3.281], [3.55, 0.993, 0.145]], "Hf": [[2.98, 9.577, 2.524], [0.586, 1.233, 4.964], [1.853, 5.893, 0.647], [7.772, 4.479, 8.604], [4.72, 6.068, 6.64], [10.04, 4.322, 0.528], [5.935, 2.914, 5.835], [2.85, 9.138, 6.376], [5.84, 10.562, 6.969], [9.895, 7.627, 10.006], [5.156, 5.189, 3.375], [2.394, 1.142, 7.743], [2.555, 3.712, 5.757], [7.061, 2.043, 10.689], [6.661, 7.636, 9.402], [4.446, 4.809, 9.623], [0.177, 0.988, 1.355], [7.693, 6.645, 1.577], [8.458, 10.724, 3.918], [2.631, 3.371, 2.295]], "N": [[6.795, 4.292, 4.112], [9.501, 9.167, 8.531], [2.09, 2.374, 3.977], [0.905, 2.631, 6.34], [3.536, 5.336, 4.853], [6.981, 1.636, 4.478], [0.928, 4.62, 9.964], [8.941, 5.125, 2.071], [6.577, 4.757, 6.809], [8.805, 3.308, 10.099], [4.354, 7.923, 2.661], [6.656, 1.62, 7.219], [2.045, 1.882, 0.885], [3.98, 2.24, 6.048], [5.773, 6.775, 5.057], [1.154, 4.921, 2.472], [8.31, 6.34, 9.464], [9.559, 4.64, 4.732], [6.838, 10.156, 2.722], [8.797, 8.319, 0.841], [6.678, 9.012, 7.98], [7.431, 2.29, 1.716], [4.09, 0.191, 3.293], [9.249, 3.442, 7.438], [3.426, 4.584, 7.857], [1.731, 10.043, 8.296], [3.422, 6.85, 10.434], [9.536, 1.591, 4.353]], "O": [[9.405, 10.581, 1.971], [3.335, 1.829, 9.412], [3.457, 5.614, 2.098], [3.184, 4.078, 0.152], [8.934, 1.044, 8.423], [10.289, 0.82, 10.432], [4.012, 10.585, 7.672], [2.275, 0.176, 5.672], [1.771, 7.799, 1.836], [10.434, 0.165, 6.474], [10.709, 6.493, 0.653], [5.215, 1.331, 0.568], [0.697, 8.495, 6.347], [0.922, 5.256, 6.505], [0.921, 2.136, 8.877], [4.582, 3.215, 2.919], [6.101, 7.98, 0.406], [5.864, 5.709, 1.443], [0.42, 9.18, 0.102], [7.861, 10.169, 5.872], [0.13, 6.998, 3.807], [5.48, 6.294, 8.656], [8.89, 7.514, 6.1], [4.851, 9.441, 5.554], [3.209, 10.093, 0.432], [7.53, 7.356, 3.359], [7.66, 10.833, 10.586], [10.27, 2.754, 1.795], [1.055, 10.362, 2.593], [2.478, 8.553, 4.41], [9.843, 9.209, 4.04], [0.911, 7.392, 9.132], [6.15, 3.712, 9.709], [3.2, 7.345, 7.264]], "Zr": [[5.781, 8.592, 3.907], [7.636, 5.772, 5.274], [8.417, 3.154, 3.336], [10.636, 8.648, 2.098], [1.722, 5.777, 8.221], [8.606, 1.529, 6.497], [2.369, 6.649, 3.592], [5.826, 1.289, 2.691], [2.153, 8.871, 9.955]]}}, "run_times": ["melt and quench on the learned potential PET-MAD-S 1.6 (with VASP's single points, to correct its pressure), 6 runs (101 to 103 atoms): 3,664 to 6,829 s each on 4 vCPUs (AMD EPYC, Intel Xeon).", "r²SCAN+rVV10 relaxation in VASP, 6 runs (101 to 103 atoms): 317 to 1,839 s each on 16 vCPUs (AMD EPYC, Intel Xeon).", "r²SCAN response to a field in VASP, 4 runs (101 to 103 atoms): 1,100 to 1,935 s each on 16 vCPUs (AMD EPYC, Intel Xeon).", "r²SCAN+rVV10 force constants in VASP, 4 runs (101 to 103 atoms): 499 to 764 s each on 16 vCPUs (AMD EPYC, Intel Xeon).", "r²SCAN+rVV10 elastic constants in VASP, 6 runs (101 to 103 atoms): 831 to 1,487 s each on 16 vCPUs (AMD EPYC, Intel Xeon).", "HSE06 levels in VASP, 4 runs (101 to 103 atoms): 164 to 308 s each on 16 vCPUs (AMD EPYC, Intel Xeon).", "r²SCAN optical spectrum in VASP, 4 runs (101 to 103 atoms): 614 to 989 s each on 16 vCPUs (AMD EPYC, Intel Xeon)."]}